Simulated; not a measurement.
{"formula": "Ca2AuBi", "space_group": "Fm-3m", "property": "effective masses", "method": {"name": "r²SCAN+rVV10 without spin–orbit coupling or phonons, as the bare bands' conductivity masses, averaged over each edge's carriers at 300 K", "program": "The DFT code and BoltzTraP2 26.3.1"}, "notes": ["The distance to the next band is the least at one k-point, among the states within 0.1 eV of the edge.", "Spin–orbit coupling on its heavy atoms can change the masses markedly.", "The remaining notes are on the crystal's structure and ground state.", "The ground state's two gaps alone don't show whether spin–orbit coupling has inverted the bands.", "Without spin–orbit coupling, the gap in r²SCAN+rVV10 of a compound of Pb, Bi or Po can be far wider than the real one, as it is in PbTe and Bi₂Te₃.", "With spin–orbit coupling a gap in r²SCAN+rVV10 is usually too narrow, unless the bands are inverted, so it needn't be nearer the real one than the gap without."], "caution": "Some of these results are doubtful; see the notes after them.", "values": {"electron_mass_mₑ": 0.21, "electron_density_of_states_mass_mₑ": 0.57, "effective_density_of_conduction_states_at_300_K_per_cm3": 1.1e+19, "conduction_bottom_at": "L", "distance_to_the_next_conduction_band_eV": 0.19, "hole_mass_mₑ": 0.088, "hole_density_of_states_mass_mₑ": 0.32, "effective_density_of_valence_states_at_300_K_per_cm3": 4.5e+18, "valence_top_at": "L", "distance_to_the_next_valence_band_eV": 1.35}, "structure": {"cell": {"a": 7.528}, "sites": [["Ca", "8c", 0.25, 0.25, 0.25], ["Au", "4a", 0, 0, 0], ["Bi", "4b", 0.5, 0.5, 0.5]], "relaxed_in": "r²SCAN+rVV10", "starting_structure": "a calculated one from the Open Quantum Materials Database"}, "ground_state": {"method": "r²SCAN+rVV10", "program": "dft", "energy_above_hull_meV_per_atom": 41, "magnetic_order": "none"}, "notes_on_the_results": {"notes": ["HSE06 leaves no gap, so the real crystal may be a semimetal without these band edges.", "The remaining notes are on the crystal's structure and ground state.", "Another structure of this formula, one from our own calculations in space group P2_1/m, lies 31 meV per atom below the crystal."], "on_the_method": {"known_error": "These bands' gap is far from HSE06's, which our tests don't cover, and a light band's mass can then be off by a factor of two or more."}}, "run_times": {"this_property": ["r²SCAN+rVV10 single point with band energies, 6 runs (4 atoms, 6×6×6 k-mesh): from 8 s (bands at 29 k-points) to 20 s (bands at 320 k-points) on 4 vCPUs (AMD EPYC), summing to 68 s.", "BoltzTraP2, band interpolation and Boltzmann transport (4 atoms, 4 bands, 615 irreducible k-points): 18 s on 4 vCPUs (AMD EPYC).", "Together these used 5.7 vCPU-minutes."]}}